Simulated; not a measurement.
{"formula": "Ba5Ga2", "space_group": "Ibam", "property": "plasma frequency and Fermi velocity", "method": {"name": "r²SCAN", "program": "The DFT code and BoltzTraP2 26.3.1", "known_error": "In our tests on 28 metals, its plasma frequencies missed the measured ones by 13% in the median and were mostly too high, most of all in the magnets Fe and FeSn, at 1.7 and 2.6 times the measured."}, "notes": ["BoltzTraP2 interpolated the bands from 3449 irreducible k-points. The sums over the Fermi surface are at 300 K, without spin–orbit coupling. The plasma frequency is Drude's, unscreened. All electrons are taken to have one mean free path λ, which isn't calculated. Correlations that make electrons heavier are left out.", "These are the figures of the magnetic order that is given, and can change much with that order."], "caution": "The crystal's structure or ground state is in some doubt; see the notes after the results.", "values": {"plasma_frequency_eV": 0.64, "rms_fermi_velocity_1e5_m_per_s": 1.65, "resistivity_times_mean_free_path_1e-16_ohm_m2": 227, "lowest_plasma_frequency_eV": 0.59, "highest_plasma_frequency_eV": 0.67, "resistivity_times_mean_free_path_along_best_axis_1e-16_ohm_m2": 199, "resistivity_times_mean_free_path_along_worst_axis_1e-16_ohm_m2": 259, "spin_polarisation_of_current_percent": 94}, "structure": {"cell": {"a": 8.409, "b": 17.41, "c": 8.027}, "sites": [["Ba", "4a", 0, 0, 0.25], ["Ba", "8g", 0, 0.2299, 0.25], ["Ba", "8j", 0.1392, 0.4178, 0], ["Ga", "8j", 0.2501, 0.1194, 0]], "relaxed_in": "r²SCAN", "starting_structure": "a calculated one from the Alexandria database"}, "ground_state": {"method": "r²SCAN", "program": "dft", "energy_above_hull_meV_per_atom": 22, "magnetic_order": "ferrimagnetic", "kind_of_order_is_decided_in_this_method": false}, "notes_on_the_results": {"notes": ["The plasma frequency is 0.67 eV along c, 0.65 along a and 0.59 along b, with a root mean square of 0.64.", "The resistivity times λ is 199 × 10⁻¹⁶ Ω m² along c, 230 along a and 259 along b, with a harmonic mean of 227.", "The mean plasma frequency is 0.63 eV for the spin of the positive moments and 0.11 eV for the spin of the negative moments, which add in squares. In these sums the two spins have 0.23 and 0.01 states per eV and atom, with root-mean-square velocities of 1.67 and 1.22 × 10⁵ m/s. With one relaxation time, the current's spin polarisation is 94%, in favour of the spin of the positive moments.", "The remaining notes are on the crystal's structure and ground state.", "The magnetic order is undecided, since the lowest states are too close to rank with confidence. DFT often gives a metal weak moments that the real one lacks, so this one's may not be real."]}, "run_times": {"this_property": ["r²SCAN single point with band energies, 15 runs (14 atoms, 147 k-points, spin-polarised): from 52 s (bands at 30 k-points) to 3.8 min (bands at 862 k-points) on 16 vCPUs, summing to 35 min.", "BoltzTraP2, band interpolation and Boltzmann transport, 5 runs (14 atoms, 23 bands): from 3 s (30 irreducible k-points) to 13 s (1,173 irreducible k-points) on 4 vCPUs (AMD EPYC), summing to 27 s.", "BoltzTraP2, band interpolation and Boltzmann transport (14 atoms, 23 bands, 3,449 irreducible k-points): 44 s on 32 vCPUs (AMD EPYC).", "Together these used 9.9 vCPU-hours."]}}